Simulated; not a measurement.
{"material": "amorphous Zr₀.₈Er₀.₂O₁.₉ on monolayer MoS₂", "family": "amorphous insulators on monolayer channels", "design": {"channel": "MoS2", "host": "Zr", "guest": "Er", "share": 0.2, "nitrogen": 0}, "what": "one periodic stack of amorphous Zr₀.₈Er₀.₂O₁.₉ and monolayer MoS₂, with two interfaces", "formula": "Er8Mo12Zr32H8O80S24", "method": "A stack is periodic, with one perfect trigonal prismatic sheet of 12 formula units between the two faces of a film of the insulator. The film was melted and quenched alone by the learned potential PET-MAD, with every mass set to 25 u, and four hydrogens on each face, which extra anions balance (two H₂O in an oxide). Restraints kept it within 21 Å, the anions apart, and each hydrogen on an anion near its face. That potential, with D3's dispersion, laid the sheet on the film and set the stack's height. Then r²SCAN+rVV10 relaxed its atoms for up to about eight steps at Γ, and r²SCAN at one other k-point lined up the sheet and the film's middle by the potentials at their atoms. The insulator's edges are medians over 6 cells of the glass alone, which PET-MAD quenched and r²SCAN relaxed. They are from PBE0 with 1/ε∞ of exact exchange, in one snapshot of PET-MAD's zero-point and 300 K vibrations. The sheet is cut from the 2H crystal, as r²SCAN+rVV10 relaxes that. Its edges are the free sheet's in HSE06, each moved as spin–orbit coupling moves r²SCAN's. The code is our DFT code, but for the crystal, the spin–orbit shifts and the glass's ε∞, which are VASP's.", "check_against_measurements": {"summary": "This method failed its check, against 20 barriers for holes by photoemission on MoS₂ and WS₂ of one or more layers. A change of insulator was 1.31 eV off (root mean square), where 0.5 was allowed and predicting no change gives 1.28. The values were 1.0 eV off, and the worst, one each of TiO₂ and ZnO, 2.5 eV. Three changes of channel on silica were 0.95 eV off, against 0.57. Six conduction edges by internal photoemission were from 0.4 eV too low to 1.4 eV too high. These figures are from before hydrogen was tethered to the anions in the melt. The channel's gap, which the barrier for electrons subtracts, is unchecked, as are the density, the permittivity and the bonds.", "properties": {}}, "known_limit": "Where our DFT code holds a lanthanide's 4f shell in the core, it uses pslibrary's PAW files with an added f projector. That projector was set by agreement with VASP, so a repeat in VASP isn't wholly independent.", "caveats": ["The barriers rest on the dipoles of the film's faces, which the potential and the assumed amount of hydrogen set, and the standard errors leave that out. The potential feels no long-range field, and nothing keeps a film unpolarised. So a stack's barriers are for the film's middle, between faces whose own can differ by 2 eV. An insulator that is grown on a sheet may meet it quite differently, and its screening of the sheet's gap isn't included.", "A stack has a gap if r²SCAN gives it over 0.3 eV at its one k-point. The others are averaged in, and the mean is unsound if they are the majority.", "The learned potential treated Er as Y. DFT has Er with its 4f shell in the core, so the edges leave out any 4f levels.", "By our own rule, a cell is partly crystallised if its cations' strongest Bragg peak is over half a perfect crystal's. Glassy ones have 0.15 to 0.4 of it, and some lie between.", "The hybrid's gaps of these glasses can miss those of real films by about 2 eV either way. Silica's is 9.9 eV against a measured 8.9 (Afanas'ev and Stesmans, 2000).", "The quick quench leaves defects in some films, such as molecules of water, or silicon with under four anions."], "against_photoemission": "This very pair wasn't compared. In the check's ZrO₂ on monolayer MoS₂, the barrier for holes is 1.51 eV below one group's measured value. In the check's ZrO₂ on multilayer MoS₂, the barrier for holes is 0.23 eV above one group's measured value. Those two groups' measurements conflict by about 1.7 eV, once the calculated change with thickness is allowed for. This design may miss by another amount.", "this_stack": {"electron_barrier_ev": 2.296, "hole_barrier_ev": 1.207, "r2scan_gap_at_one_k_point_ev": 2.076}, "mean_of_all_stacks": {"electron_barrier_ev": 2.247, "hole_barrier_ev": 1.257, "percent_with_a_gap": 100.0}, "partly_crystallised": false, "strongest_bragg_peak_of_the_cations": 0.317, "closest_pair_across_without_hydrogen": {"atoms": "S–O", "angstrom": 2.97}, "hydrogens_on_no_anion": 0, "oxygens_with_two_or_more_hydrogens": 0, "quench_ps": 14.4, "structure_from_learned_potential": {"lattice_angstrom": [[11.0, 0.0, 0.0], [-5.5, 9.526, 0.0], [0.0, 0.0, 24.731]], "sites_fractional": [["Mo", 0.1489, 0.6634, 0.0616], ["S", 0.8186, 0.3325, 0.9992], ["S", 0.8149, 0.33, 0.1248], ["Mo", 0.3168, 0.9971, 0.062], ["S", 0.9828, 0.6651, 0.9996], ["S", 0.9837, 0.6632, 0.1256], ["Mo", 0.1511, 0.1643, 0.0637], ["S", 0.8184, 0.8308, 0.9999], ["S", 0.8161, 0.8305, 0.1258], ["Mo", 0.3171, 0.4975, 0.0623], ["S", 0.9848, 0.164, 0.0004], ["S", 0.9821, 0.163, 0.1258], ["Mo", 0.4816, 0.829, 0.0605], ["S", 0.15, 0.4966, 0.9994], ["S", 0.1517, 0.4998, 0.125], ["Mo", 0.484, 0.3325, 0.0622], ["S", 0.1479, 0.9955, 0.0013], ["S", 0.1525, 0.9977, 0.1264], ["Mo", 0.6515, 0.6642, 0.0622], ["S", 0.3162, 0.3312, 0.0003], ["S", 0.3182, 0.3327, 0.1258], ["Mo", 0.8164, 0.9961, 0.0626], ["S", 0.4838, 0.6621, 0.9987], ["S", 0.4849, 0.6651, 0.1239], ["Mo", 0.6495, 0.1652, 0.0609], ["S", 0.3148, 0.83, 0.9982], ["S", 0.3158, 0.8291, 0.1233], ["Mo", 0.8173, 0.4983, 0.0624], ["S", 0.4822, 0.165, 0.9986], ["S", 0.4846, 0.166, 0.1241], ["Mo", 0.9827, 0.8295, 0.0636], ["S", 0.6513, 0.4983, 0.9994], ["S", 0.6508, 0.4983, 0.1254], ["Mo", 0.9838, 0.3311, 0.0627], ["S", 0.6511, 0.9976, 0.9985], ["S", 0.6454, 0.9971, 0.123], ["Zr", 0.4654, 0.0473, 0.7389], ["O", 0.0372, 0.1191, 0.5444], ["Zr", 0.4277, 0.8228, 0.6246], ["Zr", 0.1059, 0.1393, 0.8352], ["O", 0.6696, 0.6162, 0.4131], ["O", 0.5704, 0.5363, 0.81], ["O", 0.7152, 0.7716, 0.5679], ["O", 0.3339, 0.2403, 0.4544], ["O", 0.1042, 0.6788, 0.4368], ["Zr", 0.3035, 0.5337, 0.5058], ["Er", 0.2532, 0.0641, 0.2648], ["O", 0.1139, 0.3781, 0.5545], ["O", 0.053, 0.1372, 0.4385], ["O", 0.071, 0.9719, 0.796], ["O", 0.7316, 0.5616, 0.5162], ["Zr", 0.1503, 0.8757, 0.628], ["O", 0.3785, 0.5103, 0.3155], ["Zr", 0.551, 0.5708, 0.5953], ["O", 0.9435, 0.5259, 0.5395], ["O", 0.3976, 0.7212, 0.4609], ["O", 0.5624, 0.0836, 0.4141], ["Zr", 0.4702, 0.3912, 0.3057], ["Zr", 0.704, 0.7967, 0.4848], ["Zr", 0.5476, 0.4347, 0.4567], ["Zr", 0.0362, 0.0197, 0.7158], ["O", 0.4723, 0.8402, 0.7064], ["O", 0.4114, 0.2725, 0.2443], ["Zr", 0.4318, 0.2099, 0.6223], ["O", 0.6813, 0.1426, 0.7136], ["O", 0.442, 0.2189, 0.7021], ["O", 0.1537, 0.9501, 0.4103], ["O", 0.6185, 0.43, 0.6149], ["Er", 0.2006, 0.5372, 0.2864], ["O", 0.0119, 0.5775, 0.7425], ["O", 0.0462, 0.7231, 0.8536], ["Er", 0.9393, 0.9376, 0.3895], ["O", 0.3934, 0.7342, 0.2409], ["O", 0.262, 0.6861, 0.3522], ["O", 0.2949, 0.8574, 0.7763], ["O", 0.7545, 0.001, 0.4985], ["O", 0.0264, 0.3408, 0.2395], ["O", 0.5537, 0.989, 0.8007], ["O", 0.8121, 0.2433, 0.5449], ["Zr", 0.3901, 0.1172, 0.4011], ["O", 0.647, 0.9639, 0.6197], ["O", 0.2164, 0.1496, 0.8976], ["O", 0.4883, 0.1877, 0.8004], ["O", 0.1793, 0.2093, 0.6865], ["O", 0.9379, 0.7589, 0.3527], ["Zr", 0.9517, 0.2114, 0.4983], ["O", 0.999, 0.1736, 0.7684], ["O", 0.8152, 0.9209, 0.7182], ["Er", 0.16, 0.0422, 0.498], ["O", 0.553, 0.8852, 0.3318], ["O", 0.6252, 0.7948, 0.7946], ["O", 0.9638, 0.6711, 0.6344], ["Er", 0.163, 0.3792, 0.7366], ["O", 0.9022, 0.8389, 0.474], ["Zr", 0.4734, 0.3365, 0.7705], ["O", 0.2752, 0.2932, 0.7924], ["O", 0.8418, 0.4959, 0.43], ["O", 0.895, 0.0722, 0.3401], ["O", 0.8878, 0.7284, 0.7417], ["Zr", 0.4266, 0.7705, 0.7802], ["Zr", 0.7899, 0.8995, 0.6322], ["O", 0.2827, 0.2107, 0.3448], ["O", 0.9898, 0.9349, 0.6372], ["Zr", 0.1484, 0.7899, 0.3559], ["O", 0.1124, 0.8228, 0.5318], ["O", 0.3584, 0.0177, 0.4769], ["Zr", 0.2791, 0.8092, 0.4913], ["O", 0.5919, 0.2954, 0.4987], ["Zr", 0.9999, 0.4506, 0.4035], ["O", 0.149, 0.9172, 0.7076], ["Er", 0.5954, 0.0889, 0.506], ["O", 0.7007, 0.8709, 0.4076], ["O", 0.1245, 0.408, 0.4564], ["O", 0.5107, 0.5711, 0.5117], ["O", 0.3265, 0.9834, 0.3369], ["O", 0.8968, 0.0797, 0.8615], ["O", 0.2088, 0.6339, 0.5367], ["O", 0.3767, 0.4805, 0.4273], ["O", 0.4352, 0.8984, 0.5487], ["O", 0.13, 0.8106, 0.2706], ["O", 0.3074, 0.5682, 0.7771], ["O", 0.2128, 0.722, 0.6345], ["Zr", 0.5674, 0.9592, 0.2594], ["O", 0.3799, 0.9905, 0.651], ["Zr", 0.7369, 0.3968, 0.5582], ["Zr", 0.2083, 0.3051, 0.397], ["O", 0.641, 0.6929, 0.6662], ["O", 0.3599, 0.359, 0.5963], ["Zr", 0.8572, 0.5454, 0.6944], ["O", 0.5478, 0.3417, 0.3802], ["O", 0.6744, 0.5237, 0.2934], ["O", 0.1284, 0.4161, 0.654], ["O", 0.7098, 0.1391, 0.2995], ["O", 0.0569, 0.0653, 0.2519], ["O", 0.4109, 0.9964, 0.2272], ["O", 0.9141, 0.1312, 0.6396], ["O", 0.8588, 0.2431, 0.4249], ["Zr", 0.9199, 0.1218, 0.2623], ["Zr", 0.6925, 0.6905, 0.746], ["Zr", 0.7114, 0.0641, 0.3737], ["O", 0.6595, 0.4855, 0.7275], ["O", 0.4075, 0.6356, 0.5967], ["Zr", 0.0775, 0.5308, 0.6028], ["Zr", 0.9354, 0.6642, 0.4874], ["O", 0.9757, 0.5449, 0.3361], ["O", 0.8594, 0.3968, 0.6385], ["Er", 0.4651, 0.6904, 0.3782], ["Zr", 0.7574, 0.175, 0.638], ["Zr", 0.1396, 0.2482, 0.6092], ["O", 0.5944, 0.1891, 0.5943], ["Zr", 0.0846, 0.7749, 0.7781], ["O", 0.2422, 0.0789, 0.588], ["O", 0.7417, 0.9758, 0.2279], ["Er", 0.7589, 0.0324, 0.7816], ["O", 0.0989, 0.374, 0.3508], ["Zr", 0.7898, 0.559, 0.3575], ["H", 0.9981, 0.3591, 0.2049], ["H", 0.4165, 0.7049, 0.2075], ["H", 0.3408, 0.8989, 0.2206], ["H", 0.0351, 0.7589, 0.2575], ["H", 0.8617, 0.0448, 0.8972], ["H", 0.2953, 0.1645, 0.9189], ["H", 0.0363, 0.7284, 0.8919], ["H", 0.5209, 0.5649, 0.8341]]}, "structure_after_r2scan": {"lattice_angstrom": [[11.0, 0.0, 0.0], [-5.5, 9.526, 0.0], [0.0, 0.0, 24.731]], "sites_fractional": [["Mo", 0.0887, 0.6486, 0.063], ["S", 0.7563, 0.3149, 0.0007], ["S", 0.755, 0.3142, 0.1273], ["Mo", 0.2558, 0.9818, 0.0629], ["S", 0.9215, 0.6482, 0.0004], ["S", 0.9225, 0.6478, 0.127], ["Mo", 0.0898, 0.1483, 0.064], ["S", 0.7571, 0.8158, 0.0002], ["S", 0.7553, 0.8141, 0.1269], ["Mo", 0.2553, 0.4812, 0.0634], ["S", 0.9228, 0.1483, 0.001], ["S", 0.9228, 0.1477, 0.127], ["Mo", 0.4219, 0.8149, 0.0627], ["S", 0.0881, 0.4809, 0.0003], ["S", 0.0899, 0.4838, 0.1264], ["Mo", 0.4222, 0.3158, 0.0632], ["S", 0.0872, 0.9804, 0.0009], ["S", 0.0904, 0.9813, 0.1269], ["Mo", 0.5903, 0.6483, 0.0629], ["S", 0.2547, 0.3154, 0.0006], ["S", 0.2562, 0.3155, 0.1272], ["Mo", 0.7556, 0.9809, 0.0639], ["S", 0.4223, 0.6475, 0.9999], ["S", 0.4236, 0.648, 0.1252], ["Mo", 0.5888, 0.1483, 0.0635], ["S", 0.2551, 0.8149, 0.9995], ["S", 0.2553, 0.8149, 0.1258], ["Mo", 0.7555, 0.4811, 0.0638], ["S", 0.423, 0.149, 0.0001], ["S", 0.4219, 0.1496, 0.126], ["Mo", 0.9222, 0.8145, 0.064], ["S", 0.5899, 0.4814, 0.0], ["S", 0.5888, 0.4816, 0.1267], ["Mo", 0.9222, 0.3149, 0.064], ["S", 0.5897, 0.9821, 0.0002], ["S", 0.5876, 0.9806, 0.1261], ["Zr", 0.4841, 0.0497, 0.7374], ["O", 0.0574, 0.124, 0.5433], ["Zr", 0.4474, 0.8261, 0.6229], ["Zr", 0.1172, 0.138, 0.8345], ["O", 0.6973, 0.6201, 0.4154], ["O", 0.5872, 0.5383, 0.8091], ["O", 0.7346, 0.7776, 0.5663], ["O", 0.3495, 0.2435, 0.4551], ["O", 0.1238, 0.6883, 0.4365], ["Zr", 0.3235, 0.5395, 0.5057], ["Er", 0.2715, 0.078, 0.2689], ["O", 0.1329, 0.3835, 0.5544], ["O", 0.0684, 0.1362, 0.4379], ["O", 0.0858, 0.9735, 0.7948], ["O", 0.7499, 0.5647, 0.5176], ["Zr", 0.1689, 0.88, 0.6267], ["O", 0.4001, 0.5241, 0.3124], ["Zr", 0.5733, 0.5742, 0.5936], ["O", 0.9637, 0.5308, 0.5391], ["O", 0.4122, 0.7237, 0.4592], ["O", 0.5838, 0.0903, 0.416], ["Zr", 0.4896, 0.4016, 0.3065], ["Zr", 0.7216, 0.7994, 0.4833], ["Zr", 0.5665, 0.4386, 0.457], ["Zr", 0.0531, 0.0238, 0.7146], ["O", 0.4966, 0.8448, 0.704], ["O", 0.4303, 0.2817, 0.2454], ["Zr", 0.4511, 0.2128, 0.621], ["O", 0.6999, 0.1431, 0.7124], ["O", 0.4592, 0.2219, 0.7009], ["O", 0.1716, 0.959, 0.409], ["O", 0.6396, 0.4332, 0.6151], ["Er", 0.2155, 0.5393, 0.2877], ["O", 0.0265, 0.579, 0.7409], ["O", 0.0692, 0.7323, 0.8516], ["Er", 0.9547, 0.9387, 0.3901], ["O", 0.3956, 0.7421, 0.244], ["O", 0.2747, 0.6869, 0.3524], ["O", 0.3126, 0.8561, 0.7726], ["O", 0.7706, 0.0069, 0.495], ["O", 0.0268, 0.3453, 0.2435], ["O", 0.5702, 0.9899, 0.7989], ["O", 0.8299, 0.2461, 0.5435], ["Zr", 0.4112, 0.1232, 0.402], ["O", 0.6677, 0.969, 0.6175], ["O", 0.2217, 0.141, 0.8989], ["O", 0.5033, 0.1889, 0.7992], ["O", 0.199, 0.2141, 0.6861], ["O", 0.9556, 0.762, 0.3547], ["Zr", 0.9688, 0.2137, 0.4974], ["O", 0.0148, 0.1748, 0.7667], ["O", 0.8318, 0.9234, 0.7171], ["Er", 0.1761, 0.0445, 0.4969], ["O", 0.5685, 0.8901, 0.3334], ["O", 0.643, 0.7982, 0.7929], ["O", 0.9839, 0.6749, 0.6336], ["Er", 0.1793, 0.3771, 0.7353], ["O", 0.922, 0.8453, 0.4738], ["Zr", 0.4873, 0.3372, 0.7693], ["O", 0.2883, 0.2913, 0.7928], ["O", 0.8636, 0.4984, 0.4309], ["O", 0.9102, 0.0702, 0.3387], ["O", 0.9052, 0.7317, 0.7392], ["Zr", 0.4448, 0.7714, 0.7772], ["Zr", 0.8085, 0.9026, 0.6311], ["O", 0.3037, 0.2171, 0.3445], ["O", 0.0088, 0.9387, 0.6366], ["Zr", 0.1665, 0.7985, 0.3566], ["O", 0.1305, 0.8282, 0.5314], ["O", 0.375, 0.0214, 0.4766], ["Zr", 0.297, 0.8136, 0.4915], ["O", 0.6098, 0.2982, 0.4981], ["Zr", 0.0231, 0.4575, 0.4035], ["O", 0.1692, 0.924, 0.7068], ["Er", 0.6134, 0.093, 0.5063], ["O", 0.7186, 0.8699, 0.4061], ["O", 0.1453, 0.4101, 0.4566], ["O", 0.5315, 0.5778, 0.5099], ["O", 0.3499, 0.9895, 0.3378], ["O", 0.905, 0.0748, 0.8581], ["O", 0.2287, 0.6393, 0.5365], ["O", 0.3989, 0.4853, 0.4246], ["O", 0.4572, 0.9032, 0.547], ["O", 0.1426, 0.8314, 0.2727], ["O", 0.3334, 0.568, 0.7704], ["O", 0.233, 0.7265, 0.6336], ["Zr", 0.5768, 0.971, 0.2627], ["O", 0.3982, 0.9936, 0.6495], ["Zr", 0.7566, 0.3994, 0.5576], ["Zr", 0.2261, 0.306, 0.3986], ["O", 0.661, 0.6944, 0.6643], ["O", 0.3807, 0.3635, 0.595], ["Zr", 0.8719, 0.5469, 0.6924], ["O", 0.5673, 0.3474, 0.3807], ["O", 0.6939, 0.5286, 0.2942], ["O", 0.1472, 0.419, 0.6541], ["O", 0.7219, 0.146, 0.303], ["O", 0.0795, 0.0824, 0.249], ["O", 0.4185, 0.0058, 0.228], ["O", 0.9348, 0.1345, 0.639], ["O", 0.8823, 0.2493, 0.4233], ["Zr", 0.9322, 0.1248, 0.2618], ["Zr", 0.7089, 0.6915, 0.7448], ["Zr", 0.7303, 0.0665, 0.3759], ["O", 0.6759, 0.4876, 0.7269], ["O", 0.4282, 0.6393, 0.5941], ["Zr", 0.0973, 0.5342, 0.6025], ["Zr", 0.9528, 0.6683, 0.4876], ["O", 0.9936, 0.5468, 0.3359], ["O", 0.8783, 0.3994, 0.6372], ["Er", 0.4749, 0.6944, 0.3769], ["Zr", 0.7778, 0.1781, 0.6368], ["Zr", 0.1606, 0.2534, 0.608], ["O", 0.6138, 0.1914, 0.5932], ["Zr", 0.1026, 0.7775, 0.7742], ["O", 0.2604, 0.0827, 0.5864], ["O", 0.7476, 0.9855, 0.228], ["Er", 0.7738, 0.0323, 0.7791], ["O", 0.1228, 0.3798, 0.3514], ["Zr", 0.8089, 0.5605, 0.3585], ["H", 0.9584, 0.3696, 0.231], ["H", 0.4286, 0.7089, 0.2143], ["H", 0.3478, 0.9073, 0.2232], ["H", 0.0449, 0.7848, 0.2624], ["H", 0.8657, 0.0378, 0.8932], ["H", 0.3099, 0.1625, 0.9148], ["H", 0.0843, 0.7825, 0.8849], ["H", 0.5375, 0.5676, 0.8329]]}, "definitions": "The barrier for holes is the channel's valence edge less the insulator's, and that for electrons is the insulator's conduction edge less the channel's. By our own rule, the glass's valence edge passes over one filled level for every 20 anions, which in oxides usually puts it 0.2 to 0.7 eV under the highest, and with nitrogen can put it further. Its conduction edge passes over up to as many empty levels that are spread over fewer than ten atoms.", "run_times": ["r²SCAN and HSE06 on the channel in our DFT code, 2 runs (3 to 12 atoms): 8 to 30 s each on 16 vCPUs (AMD EPYC, Intel Xeon).", "melt, quench and vibrations of the glass with PET-MAD, 6 runs (87 atoms): 1,726 to 1,826 s each on 4 vCPUs (AMD EPYC).", "r²SCAN relaxation of the glass in our DFT code, 6 runs (87 atoms): 86 to 186 s each on 16 vCPUs (AMD EPYC).", "levels of the glass in our DFT code, once with HSE06 and twice with dielectric-dependent PBE0, 6 runs (87 atoms): 162 to 444 s each on 16 vCPUs (AMD EPYC, Intel Xeon).", "melt and quench of the film with PET-MAD, 16 runs (128 atoms): 2,053 to 2,733 s each on 4 vCPUs (AMD EPYC).", "relaxation of the sheet on the film with PET-MAD and D3, 16 runs (164 atoms): 289 to 742 s each on 4 vCPUs (AMD EPYC, Intel Xeon).", "r²SCAN+rVV10 relaxation of the stack in our DFT code, 16 runs (164 atoms): 76 to 183 s each on 16 vCPUs (AMD EPYC, Intel Xeon)."]}